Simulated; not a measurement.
{"formula": "C12H21ClO3Sn2", "space_group": "P-1", "property": "refractive index and optical absorption", "method": {"name": "r²SCAN+rVV10 by independent particles, moved to HSE06's gap, without excitons, local fields, phonons or spin–orbit coupling", "program": "dft", "known_error": "In our tests on three crystals of molecules or rare-gas atoms the refractive index was 6 to 9% too high, partly because their relaxed cells are denser than the measured ones."}, "notes": ["The onsets rest on HSE06's gap, which is too narrow in such crystals, and leave out excitons, which lower a real edge and so take back much of that error, or reverse it. In our two tests, that gap lay 0.3 and 0.4 eV above the measured edge of absorption.", "The remaining notes are on the crystal's structure and ground state.", "In a crystal of molecules, the gap in r²SCAN+rVV10 was typically 35 to 45% narrower than by G₀W₀ in our tests."], "structure": {"cell": {"a": 8.951, "b": 9.415, "c": 10.163, "alpha": 111.01, "beta": 96.64, "gamma": 94.8}, "sites": [["Sn", "2i", 0.0386, 0.1965, 0.2215], ["Sn", "2i", 0.1603, 0.476, 0.5819], ["H", "2i", -0.0166, 0.3011, 0.6678], ["H", "2i", 0.0292, 0.9245, 0.2471], ["H", "2i", 0.0714, 0.9528, 0.6257], ["H", "2i", 0.0972, 0.4434, 0.8225], ["H", "2i", 0.1105, 0.2808, 0.009], ["H", "2i", 0.1592, 0.0472, 0.8085], ["H", "2i", 0.1734, 0.2763, 0.7173], ["H", "2i", 0.1467, 0.6552, 0.1515], ["H", "2i", 0.2144, 0.4111, 0.1765], ["H", "2i", 0.2736, 0.2276, 0.0896], ["H", "2i", 0.2849, 0.8789, 0.3894], ["H", "2i", 0.323, 0.7432, 0.6217], ["H", "2i", 0.3572, 0.5994, 0.461], ["H", "2i", 0.3513, 0.5622, 0.981], ["H", "2i", 0.4075, 0.0401, 0.2035], ["H", "2i", 0.3745, 0.2873, 0.8794], ["H", "2i", 0.4503, 0.6098, 0.6285], ["H", "2i", 0.4581, 0.7922, 0.9414], ["H", "2i", 0.4166, 0.012, 0.8494], ["H", "2i", 0.4238, 0.078, 0.6309], ["H", "2i", 0.4634, 0.3789, 0.7753], ["C", "2i", 0.053, 0.9945, 0.7366], ["C", "2i", 0.0978, 0.3601, 0.7156], ["C", "2i", 0.177, 0.2908, 0.1095], ["C", "2i", 0.2357, 0.8401, 0.9695], ["C", "2i", 0.2654, 0.7029, 0.1774], ["C", "2i", 0.3351, 0.8161, 0.2973], ["C", "2i", 0.3455, 0.6253, 0.5725], ["C", "2i", 0.3756, 0.6709, 0.0717], ["C", "2i", 0.3901, 0.8159, 0.0278], ["C", "2i", 0.4724, 0.9444, 0.1663], ["C", "2i", 0.4933, 0.8605, 0.2737], ["C", "2i", 0.4734, 0.2959, 0.8274], ["O", "2i", 0.014, 0.3845, 0.3939], ["O", "2i", 0.1668, 0.9466, 0.0333], ["O", "2i", 0.1758, 0.738, 0.8462], ["Cl", "2i", 0.2826, 0.2267, 0.4255]], "relaxed_in": "r²SCAN+rVV10", "starting_structure": "a measured one from the Crystallography Open Database"}, "values": {"refractive_index_at_long_wavelengths": 1.67, "electronic_permittivity": 2.79, "refractive_index_at_589_nm": 1.69, "refractive_index_at_589_nm_by_polarisation": {"at 40° from a": 1.67, "at 21° from c": 1.7, "at 41° from b": 1.72}, "birefringence_at_long_wavelengths": 0.044, "birefringence_at_589_nm": 0.051, "abbe_number": 42, "onset_of_direct_absorption_at_1_per_μm_eV": 5.68, "onset_above_band_gap_eV": 0.33, "onset_of_direct_absorption_at_10_per_μm_eV": 5.93, "direct_absorption_at_589_nm_per_μm": 0, "efficiency_of_an_ideal_solar_cell_0.5_μm_thick_by_direct_absorption_percent": 0.0}, "ground_state": {"method": "r²SCAN+rVV10", "program": "dft", "energy_above_hull_meV_per_atom": 150, "magnetic_order": "none"}, "notes_on_the_results": {"notes": ["Every transition is moved up by 0.88 eV, which makes the least direct gap 5.38 eV, as in HSE06. The band gap in HSE06 is 5.35 eV, and without phonons nothing is absorbed between the two.", "The transition across r²SCAN+rVV10's least direct gap, at Γ, is weak: its Kane energy 2|p|²/m is 0.38 eV, as a mean over polarisations. The first transition at that point whose mean Kane energy is 1 eV or more lies 0.38 eV higher.", "Direct absorption that is under 1 per μm, but can still matter in a thick piece, begins at the least direct gap of 5.38 eV.", "Some polarisation reaches 1 per μm at 5.43 eV, and at 6.04 eV all of them do, a spread of 0.61 eV. The first polarisation lies at 22° from b and the last at 35° from a, 57° apart.", "Up to 12 eV, the mean ε₂, smoothed by 0.1 eV, has peaks of 1.5 at 6.1 eV and 3.3 at 8.4 eV.", "The remaining notes are on the crystal's structure and ground state.", "Its volume ends 7% smaller than in the measured structure from which it began. The calculation leaves out thermal and zero-point expansion."]}, "run_times": {"this_property": ["HSE06 single point with band energies (78 atoms, 8 k-points, bands at 4 k-points): 49 s on 32 vCPUs (Intel Xeon).", "r²SCAN+rVV10 single point with independent-particle optics (78 atoms, 36 k-points, 311 bands, k·p interpolation between the k-points): 56 s on 16 vCPUs (AMD EPYC).", "r²SCAN+rVV10 single point with independent-particle optics (78 atoms, 36 k-points, 1 k-point for the optics, 127 empty bands): 34 s on 16 vCPUs (AMD EPYC).", "Together these used 50 vCPU-minutes."]}}